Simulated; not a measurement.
{"material": "P6₃/mmc Nd(0001) on Pnma NiGe(001)", "family": "joints between two conductors", "design": {"substrate": "NiGe", "film": "Nd", "fit": 1}, "method": "One abrupt interface between two stoichiometric slabs in vacuum, at 0 K, with the film strained to the substrate. Indices are on the axes of each space group's standard setting. Each crystal was relaxed beforehand in r²SCAN+rVV10 in VASP. The learned potential PET-MAD ranked its faces and endings, and with D3 chose the arrangement, and but for magnetic metals and some other magnets set the film's thinning and inner displacements and each slab's far face, which DFT holds as they are. r²SCAN+rVV10 in our DFT code (PAW, 480 eV, dipole correction) relaxed up to 6 Å on each side of the interface, and the same atoms of each slab alone, for up to three pairs of endings. The values are those of the pair with the highest work of separation less the cost of its two cuts, which is the potential's less what the bare slabs gain in DFT.", "check_against_measurements": {"summary": "The works were compared with published values for 30 pairs. The 6 pairs of solid elements, whose values rest on estimated surface energies, were 0.27 J/m² off (root mean square), but the 24 of a metal on a carbide, nitride or boride, mostly measured as liquid drops and then raised by 28% (the median by which the solid metals' calculated surface energies exceed their liquids' measured surface tensions), were 1.3 J/m² too high on average, and their differences hardly beat predicting none (1.15 against 1.26 J/m²). The work functions of 41 faces, nearly all of elements, were 0.31 eV off, and 0.11 eV too low on average. Works between other compounds, and the distance, are unchecked. About a fifth of the library was added after this comparison: most of its magnets, ordered alloys and semimetals, every crystal of over 24 atoms, and those with Pr, Nd or a noble gas.", "properties": {"work of separation": {"bar": "missed, with an error in a change of 1.18 J/m², against a bar of 0.45 and 1.44 for predicting no change", "least_change_taken_as_resolved": "1.45 J/m²"}, "contact potential": {"bar": "missed, with an error in a change of 0.41 eV, against a bar of 0.30 and 0.82 for predicting no change", "least_change_taken_as_resolved": "0.45 eV"}}}, "warnings": ["The 4f electrons of Nd are held in the core, as for a trivalent atom, by pslibrary's PAW files with an added f projector that was set by agreement with VASP.", "Nothing tests how far the two crystals would react in time, or whether this interface could be grown. Other faces, endings or oxygen contents can give very different values."], "caution": "Some of these results are doubtful; see the notes after them.", "substrate": {"formula": "NiGe", "space_group": "Pnma", "lattice_lengths_A": [5.315, 3.426, 5.777], "face": "(001)", "cells_in_the_ending": 1, "outer_planes_before_relaxing": "Ge, Ni at 0.6 Å, Ni at 1.3 Å, Ge at 1.9 Å", "on_the_relaxed_bare_face": "each element's outermost atom lies at a depth of 0.0 Å for Ge and 0.8 Å for Ni", "bare_work_function_eV": 4.58}, "film": {"formula": "Nd", "space_group": "P6_3/mmc", "lattice_lengths_A": [3.691, 3.691, 11.843], "face": "(0001)", "cells_in_the_ending": 1, "outer_planes_before_relaxing": "Nd, Nd at 3.0 Å", "note": "The lattice lengths are the unstrained crystal's, and the bare levels the strained film's.", "bare_work_function_eV": 3.33}, "fit": "12 cells of Nd(0001) on 8 of NiGe(001), with [1-210] along [2-10], in 145.7 Å² and 176 atoms; the film is strained by +3.4% and −0.5% in the plane and −1.9% along its normal", "values": {"work_of_separation_J_per_m2": 2.97, "shortest_distance_across_A": 2.66, "contact_potential_eV": -1.25}, "standard_errors": {}, "definitions": {"work_of_separation_J_per_m2": "The energy to part the interface into two relaxed slabs, with the film still strained.", "shortest_distance_across_A": "The shortest distance between an atom of the substrate and one of the film.", "contact_potential_eV": "The film's work function less the substrate's, on the bare faces that join."}, "search": ["the learned potential PET-MAD, with D3's dispersion, relaxed 32 placings, and has a work of separation of 2.83 J/m² for this one", "NiGe ends, before relaxing and in one cell of its face, in Ge, Ni at 0.6 Å, Ni at 1.3 Å, Ge at 1.9 Å", "Nd ends, before relaxing and in one cell of its face, in Nd, Nd at 3.0 Å", "the potential has no spin, and was given La in place of Nd"], "other_endings": [], "bonding": "shortest distance across 2.66 Å (Nd–Ni, the film's atom first); contacts within 1.17 times their covalent radii and 0.7 Å of both atoms' shortest: Nd–Ni 17.8 per nm² at 2.66–3.57 Å, Nd–Ge 19.9 per nm² at 2.83–3.58 Å", "structure": {"cell_A": [[3.426, 10.63, 0.0], [-13.703, 0.0, 0.0], [0.0, 0.0, 34.56]], "symbols": "Ge Ni Ni Ge Ge Ni Ni Ge Ge Ni Ni Ge Ge Ni Ni Ge Ge Ni Ni Ge Ge Ni Ni Ge Ge Ni Ni Ge Ge Ni Ni Ge Ge Ni Ni Ge Ge Ni Ni Ge Ge Ni Ni Ge Ge Ni Ni Ge Ge Ni Ni Ge Ge Ni Ni Ge Ge Ni Ni Ge Ge Ni Ni Ge Ge Ni Ni Ge Ge Ni Ni Ge Ge Ni Ni Ge Ge Ni Ni Ge Ge Ni Ni Ge Ge Ni Ni Ge Ge Ni Ni Ge Ge Ni Ni Ge Ge Ni Ni Ge Ge Ni Ni Ge Ge Ni Ni Ge Ge Ni Ni Ge Ge Ni Ni Ge Ge Ni Ni Ge Ge Ni Ni Ge Ge Ni Ni Ge Nd Nd Nd Nd Nd Nd Nd Nd Nd Nd Nd Nd Nd Nd Nd Nd Nd Nd Nd Nd Nd Nd Nd Nd Nd Nd Nd Nd Nd Nd Nd Nd Nd Nd Nd Nd Nd Nd Nd Nd Nd Nd Nd Nd Nd Nd Nd Nd", "substrate_atoms": 128, "positions_from_the_learned_potential_A": [[-9.42, 1.62, 6.7], [-7.71, 0.12, 7.25], [-7.7, 2.71, 7.83], [-9.42, 4.29, 8.35], [-7.7, 1.05, 9.46], [-9.42, 2.65, 10.03], [-9.42, 5.28, 10.68], [-7.71, 3.68, 11.31], [-9.36, 1.63, 12.3], [-7.64, 0.01, 12.97], [-7.64, 2.66, 13.59], [-9.4, 4.16, 14.2], [-7.58, 1.01, 15.24], [-9.35, 2.48, 15.87], [-9.88, 4.93, 16.42], [-7.93, 3.87, 17.27], [-9.42, 6.93, 6.7], [-7.71, 5.44, 7.25], [-7.7, 8.03, 7.83], [-9.42, 9.6, 8.35], [-7.7, 6.37, 9.46], [-9.42, 7.96, 10.03], [-9.42, 10.6, 10.68], [-7.71, 8.99, 11.31], [-9.41, 6.92, 12.3], [-7.69, 5.3, 13.0], [-7.72, 7.96, 13.54], [-9.4, 9.63, 14.04], [-7.86, 6.22, 15.25], [-9.11, 8.12, 15.76], [-9.55, 10.55, 16.27], [-7.66, 9.33, 17.3], [-5.99, 1.62, 6.7], [-4.28, 0.12, 7.25], [-4.28, 2.71, 7.83], [-5.99, 4.29, 8.35], [-4.28, 1.05, 9.46], [-5.99, 2.65, 10.03], [-5.99, 5.28, 10.68], [-4.28, 3.68, 11.31], [-5.96, 1.64, 12.3], [-4.28, 0.04, 12.98], [-4.26, 2.68, 13.63], [-5.98, 4.21, 14.37], [-4.19, 1.09, 15.36], [-6.07, 2.62, 16.17], [-6.15, 5.3, 16.56], [-4.3, 3.98, 17.27], [-5.99, 6.93, 6.7], [-4.28, 5.44, 7.25], [-4.28, 8.03, 7.83], [-5.99, 9.6, 8.35], [-4.28, 6.37, 9.46], [-5.99, 7.96, 10.03], [-5.99, 10.6, 10.68], [-4.28, 8.99, 11.31], [-6.0, 6.91, 12.32], [-4.31, 5.32, 13.02], [-4.28, 7.96, 13.59], [-6.01, 9.52, 14.08], [-4.35, 6.48, 15.4], [-6.26, 7.95, 15.82], [-5.99, 10.53, 16.21], [-4.25, 9.03, 16.84], [-2.56, 1.62, 6.7], [-0.85, 0.12, 7.25], [-0.85, 2.71, 7.83], [-2.57, 4.29, 8.35], [-0.85, 1.05, 9.46], [-2.57, 2.65, 10.03], [-2.57, 5.28, 10.68], [-0.86, 3.68, 11.31], [-2.62, 1.64, 12.27], [-0.9, 0.06, 12.88], [-0.95, 2.71, 13.52], [-2.61, 4.31, 14.34], [-0.96, 1.07, 15.12], [-2.49, 2.7, 16.06], [-2.57, 5.43, 16.52], [-0.7, 4.02, 16.99], [-2.56, 6.93, 6.7], [-0.85, 5.44, 7.25], [-0.85, 8.03, 7.83], [-2.57, 9.6, 8.35], [-0.85, 6.37, 9.46], [-2.57, 7.96, 10.03], [-2.57, 10.6, 10.68], [-0.86, 8.99, 11.31], [-2.6, 6.95, 12.3], [-0.95, 5.36, 12.92], [-0.84, 7.98, 13.57], [-2.52, 9.55, 14.25], [-0.76, 6.28, 15.23], [-2.34, 7.94, 15.93], [-2.44, 10.51, 16.51], [-0.58, 9.06, 17.22], [-12.84, 1.62, 6.7], [-11.13, 0.12, 7.25], [-11.13, 2.71, 7.83], [0.86, 4.29, 8.35], [-11.13, 1.05, 9.46], [-12.85, 2.65, 10.03], [0.86, 5.28, 10.68], [-11.13, 3.68, 11.31], [-12.87, 1.63, 12.3], [-11.1, 0.07, 12.88], [-11.12, 2.66, 13.53], [0.82, 4.21, 13.93], [-11.19, 1.06, 15.24], [0.71, 2.61, 15.6], [1.24, 5.13, 16.04], [-11.36, 3.25, 17.12], [0.86, 6.93, 6.7], [-11.13, 5.44, 7.25], [2.57, 8.03, 7.83], [0.86, 9.6, 8.35], [-11.13, 6.37, 9.46], [0.86, 7.96, 10.03], [0.86, 10.6, 10.68], [2.57, 8.99, 11.31], [0.86, 6.93, 12.31], [-11.09, 5.34, 12.95], [2.58, 8.02, 13.52], [0.86, 9.63, 14.21], [-10.92, 6.67, 15.35], [0.83, 7.93, 15.72], [1.15, 10.53, 16.57], [2.74, 8.82, 17.16], [-3.37, 7.08, 27.86], [-1.77, 8.63, 25.09], [-1.01, 6.29, 21.98], [-2.51, 8.4, 19.3], [-7.08, 6.19, 27.86], [-5.48, 7.74, 25.09], [-4.66, 5.44, 22.11], [-5.26, 6.97, 18.63], [-10.79, 5.3, 27.86], [-9.19, 6.85, 25.09], [-8.67, 4.67, 22.21], [-8.91, 6.72, 18.38], [-0.8, 4.42, 27.86], [0.8, 5.97, 25.09], [1.01, 3.56, 21.71], [0.81, 6.32, 18.34], [-4.51, 3.53, 27.86], [-2.91, 5.08, 25.09], [-2.39, 2.35, 21.88], [-2.3, 4.45, 19.49], [-8.22, 2.65, 27.86], [-6.62, 4.2, 25.09], [-6.26, 1.57, 21.93], [-6.18, 3.9, 19.67], [-11.93, 1.76, 27.86], [-10.33, 3.31, 25.09], [-9.75, 1.02, 22.23], [-10.04, 3.52, 19.67], [-1.94, 0.88, 27.86], [-0.34, 2.42, 25.09], [-13.64, 0.06, 22.2], [-0.05, 1.43, 18.37], [-2.23, 10.62, 27.86], [-4.05, 1.54, 25.09], [-0.36, 9.77, 22.24], [-4.17, 1.21, 18.55], [-5.94, 9.73, 27.86], [-7.77, 0.65, 25.09], [-4.26, 9.03, 21.96], [-8.18, 0.94, 18.42], [-9.65, 8.85, 27.86], [-8.05, 10.4, 25.09], [-7.44, 7.64, 22.08], [-7.92, 10.09, 20.19], [0.34, 7.96, 27.86], [1.94, 9.51, 25.09], [-11.05, 6.88, 21.94], [1.4, 9.18, 19.78]], "relaxed_positions_A": [[-9.42, 1.62, 6.7], [-7.71, 0.12, 7.25], [-7.7, 2.71, 7.83], [-9.42, 4.29, 8.35], [-7.7, 1.05, 9.46], [-9.42, 2.65, 10.03], [-9.42, 5.28, 10.68], [-7.71, 3.68, 11.31], [-9.37, 1.63, 12.3], [-7.64, 0.02, 12.96], [-7.67, 2.66, 13.64], [-9.42, 4.17, 14.29], [-7.64, 0.95, 15.28], [-9.3, 2.51, 16.05], [-9.86, 5.06, 16.49], [-7.88, 4.09, 17.29], [-9.42, 6.93, 6.7], [-7.71, 5.44, 7.25], [-7.7, 8.03, 7.83], [-9.42, 9.6, 8.35], [-7.7, 6.37, 9.46], [-9.42, 7.96, 10.03], [-9.42, 10.6, 10.68], [-7.71, 8.99, 11.31], [-9.4, 6.94, 12.31], [-7.73, 5.29, 13.0], [-7.72, 7.97, 13.58], [-9.41, 9.65, 14.1], [-7.85, 6.31, 15.35], [-9.43, 8.01, 15.7], [-9.42, 10.53, 16.35], [-7.73, 8.94, 17.03], [-5.99, 1.62, 6.7], [-4.28, 0.12, 7.25], [-4.28, 2.71, 7.83], [-5.99, 4.29, 8.35], [-4.28, 1.05, 9.46], [-5.99, 2.65, 10.03], [-5.99, 5.28, 10.68], [-4.28, 3.68, 11.31], [-5.99, 1.66, 12.3], [-4.31, 0.05, 12.93], [-4.28, 2.72, 13.58], [-6.0, 4.27, 14.31], [-4.26, 1.21, 15.33], [-6.16, 2.66, 16.12], [-6.01, 5.34, 16.47], [-4.3, 3.9, 17.12], [-5.99, 6.93, 6.7], [-4.28, 5.44, 7.25], [-4.28, 8.03, 7.83], [-5.99, 9.6, 8.35], [-4.28, 6.37, 9.46], [-5.99, 7.96, 10.03], [-5.99, 10.6, 10.68], [-4.28, 8.99, 11.31], [-6.02, 6.91, 12.33], [-4.3, 5.33, 12.97], [-4.29, 7.99, 13.54], [-5.99, 9.6, 14.15], [-4.22, 6.47, 15.31], [-6.03, 7.91, 15.71], [-6.0, 10.45, 16.41], [-4.13, 9.01, 16.92], [-2.56, 1.62, 6.7], [-0.85, 0.12, 7.25], [-0.85, 2.71, 7.83], [-2.57, 4.29, 8.35], [-0.85, 1.05, 9.46], [-2.57, 2.65, 10.03], [-2.57, 5.28, 10.68], [-0.86, 3.68, 11.31], [-2.61, 1.65, 12.28], [-0.88, 0.06, 12.88], [-0.9, 2.68, 13.54], [-2.58, 4.31, 14.27], [-0.89, 1.0, 15.15], [-2.45, 2.7, 16.0], [-2.54, 5.4, 16.46], [-0.72, 4.0, 17.06], [-2.56, 6.93, 6.7], [-0.85, 5.44, 7.25], [-0.85, 8.03, 7.83], [-2.57, 9.6, 8.35], [-0.85, 6.37, 9.46], [-2.57, 7.96, 10.03], [-2.57, 10.6, 10.68], [-0.86, 8.99, 11.31], [-2.58, 6.95, 12.31], [-0.88, 5.34, 12.92], [-0.83, 8.0, 13.55], [-2.52, 9.56, 14.24], [-0.73, 6.27, 15.2], [-2.25, 7.95, 15.91], [-2.39, 10.54, 16.5], [-0.58, 9.08, 17.27], [-12.84, 1.62, 6.7], [-11.13, 0.12, 7.25], [-11.13, 2.71, 7.83], [0.86, 4.29, 8.35], [-11.13, 1.05, 9.46], [-12.85, 2.65, 10.03], [0.86, 5.28, 10.68], [-11.13, 3.68, 11.31], [-12.85, 1.64, 12.29], [-11.1, 0.05, 12.9], [-11.11, 2.62, 13.56], [0.86, 4.2, 14.01], [-11.1, 1.07, 15.31], [0.73, 2.57, 15.71], [1.19, 5.08, 16.16], [-11.37, 3.32, 17.23], [0.86, 6.93, 6.7], [-11.13, 5.44, 7.25], [2.57, 8.03, 7.83], [0.86, 9.6, 8.35], [-11.13, 6.37, 9.46], [0.86, 7.96, 10.03], [0.86, 10.6, 10.68], [2.57, 8.99, 11.31], [0.88, 6.94, 12.3], [-11.07, 5.32, 12.93], [2.56, 8.05, 13.52], [0.83, 9.69, 14.18], [-11.09, 6.5, 15.18], [0.81, 7.99, 15.7], [0.92, 10.66, 16.48], [2.54, 8.98, 17.07], [-3.47, 7.13, 27.73], [-1.87, 8.68, 24.96], [-1.22, 6.56, 22.03], [-2.45, 8.42, 19.29], [-7.18, 6.24, 27.73], [-5.58, 7.79, 24.96], [-4.88, 5.78, 22.09], [-5.75, 7.36, 18.59], [-10.89, 5.36, 27.73], [-9.29, 6.91, 24.96], [-8.57, 4.98, 22.19], [-9.43, 7.02, 18.56], [-0.9, 4.47, 27.73], [0.7, 6.02, 24.96], [0.99, 3.77, 21.7], [0.5, 6.37, 18.38], [-4.61, 3.59, 27.73], [-3.01, 5.14, 24.96], [-2.57, 2.65, 21.95], [-2.48, 4.6, 19.33], [-8.32, 2.7, 27.73], [-6.72, 4.25, 24.96], [-6.26, 1.94, 21.98], [-6.09, 4.09, 19.53], [-12.03, 1.81, 27.73], [-10.43, 3.36, 24.96], [-9.86, 1.29, 22.09], [-9.8, 3.73, 19.54], [-2.04, 0.93, 27.73], [-0.44, 2.48, 24.96], [-13.58, 0.31, 22.06], [-0.59, 1.43, 18.34], [-2.32, 10.67, 27.73], [-4.15, 1.59, 24.96], [-0.43, 10.04, 22.17], [-4.21, 1.28, 18.55], [-6.03, 9.79, 27.73], [-7.86, 0.71, 24.96], [-4.12, 9.24, 22.08], [-7.75, 1.07, 18.45], [-9.75, 8.9, 27.73], [-8.15, 10.45, 24.96], [-7.69, 8.4, 21.77], [-7.76, 11.2, 18.86], [0.25, 8.02, 27.73], [1.84, 9.57, 24.96], [-11.26, 7.1, 22.01], [1.39, 9.24, 19.72]], "largest_force_eV_per_A": 0.075}, "notes_on_the_results": {"warnings": ["In the joined cell, through much of the slab of Nd, some distances between neighbours have changed by about 0.3 Å beyond any strain, so it may no longer have the structure that is named."]}, "run_times": ["structure search with the learned potential PET-MAD and D3 (176 atoms): 305 s on 16 vCPUs (AMD EPYC).", "r²SCAN+rVV10 relaxation of a slab in our DFT code, 3 runs (128 to 176 atoms): 599 to 3,964 s each on 16 vCPUs (Intel Xeon).", "r²SCAN+rVV10 single point of a slab in our DFT code (176 atoms): 504 s on 60 vCPUs (AMD EPYC).", "r²SCAN+rVV10 single point of a slab in our DFT code (128 atoms): 365 s on 16 vCPUs (Intel Xeon).", "r²SCAN+rVV10 relaxation of a slab in our DFT code (48 atoms): 1,198 s on 16 vCPUs (Intel Xeon).", "r²SCAN+rVV10 single point of a slab in our DFT code (48 atoms): 439 s on 16 vCPUs (Intel Xeon)."]}